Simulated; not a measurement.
{"formula": "C22H26Cd2N8O18", "space_group": "P-1", "property": "band gap under pressure", "method": {"name": "r²SCAN+rVV10, from cells of slightly less and more volume with the shape and atoms relaxed, at 0 K", "program": "dft", "known_error": "In our tests of r²SCAN on nine mostly stiff crystals without moments, the gap's dE/d ln V was on average 1.0 eV from the measured one and its dE/dP 7 meV per GPa, though a soft crystal's error per GPa can be many times that."}, "notes": ["Its molecules, chains or layers are only weakly bound to one another, so the modulus, and any slope per GPa, is rough.", "The remaining notes are on the crystal's structure and ground state.", "The gap in r²SCAN+rVV10 is typically 20 to 30% too narrow, by our tests."], "values": {"gap_slope_with_pressure_meV_per_GPa": -79.3, "gap_slope_with_log_volume_eV": 1.54, "least_direct_gap_slope_with_log_volume_eV": 1.43, "hydrostatic_bulk_modulus_GPa": 19.4}, "structure": {"cell": {"a": 7.951, "b": 9.981, "c": 10.488, "alpha": 115.3, "beta": 96.28, "gamma": 91.24}, "sites": [["Cd", "2i", 0.0346, 0.0865, 0.2957], ["C", "2i", 0.1035, 0.7917, 0.2007], ["C", "2i", 0.1243, 0.5409, 0.1988], ["C", "2i", 0.1444, 0.297, 0.2108], ["C", "2i", 0.156, 0.6362, 0.1375], ["C", "2i", 0.1786, 0.3974, 0.1428], ["C", "2i", 0.2363, 0.5869, 0.0155], ["C", "2i", 0.2604, 0.3472, 0.022], ["C", "2i", 0.2539, 0.6954, 0.5884], ["C", "2i", 0.2845, 0.4423, 0.9593], ["C", "2i", 0.4236, 0.7874, 0.4937], ["C", "2i", 0.4689, 0.4199, 0.4499], ["O", "2i", 0.0234, 0.1791, 0.7327], ["O", "2i", 0.0661, 0.3425, 0.3167], ["O", "2i", 0.1895, 0.8876, 0.1813], ["O", "2i", 0.1799, 0.9513, 0.8849], ["O", "2i", 0.193, 0.1224, 0.5049], ["O", "2i", 0.1979, 0.1673, 0.1585], ["O", "2i", 0.3584, 0.4597, 0.7594], ["O", "2i", 0.4264, 0.2668, 0.7923], ["O", "2i", 0.5009, 0.025, 0.1722], ["N", "2i", 0.1809, 0.804, 0.5709], ["N", "2i", 0.2885, 0.8626, 0.5109], ["N", "2i", 0.3618, 0.3854, 0.8277], ["N", "2i", 0.4067, 0.681, 0.5408], ["H", "2i", 0.0578, 0.578, 0.2915], ["H", "2i", 0.1258, 0.1583, 0.5842], ["H", "2i", 0.1748, 0.0259, 0.982], ["H", "2i", 0.2006, 0.6284, 0.6341], ["H", "2i", 0.2312, 0.0265, 0.5011], ["H", "2i", 0.2597, 0.66, 0.9662], ["H", "2i", 0.2965, 0.9627, 0.8655], ["H", "2i", 0.3005, 0.2356, 0.9749], ["H", "2i", 0.3505, 0.3879, 0.4764], ["H", "2i", 0.4121, 0.0833, 0.156], ["H", "2i", 0.4491, 0.4072, 0.3406], ["H", "2i", 0.4371, 0.9445, 0.178], ["H", "2i", 0.4656, 0.1956, 0.55]], "relaxed_in": "r²SCAN+rVV10", "starting_structure": "a measured one from the Crystallography Open Database"}, "ground_state": {"method": "r²SCAN+rVV10", "program": "dft", "energy_above_hull_meV_per_atom": 262, "band_gap_eV": 2.45, "magnetic_order": "none"}, "notes_on_the_results": {"notes": ["With 2% less and more volume (steps of 0.02 in ln V), and the shape and atoms relaxed, the pressure changes by +0.42 and −0.35 GPa, which is a bulk modulus of 19.4 GPa. Each 1% of volume changes a by 0.18%, b by 0.13% and c by 0.49%, and the angles too.", "The r²SCAN+rVV10 gap changes by −32 meV when squeezed and by +29 meV when stretched, so dE/d ln V is 1.54 eV and dE/dP is −79.3 meV per GPa.", "The least direct gap changes by −30 meV when squeezed and by +27 meV when stretched, so its dE/d ln V is 1.43 eV and its dE/dP is −74.0 meV per GPa."]}, "run_times": {"this_property": ["r²SCAN+rVV10 relaxation in a fixed cell, 9 runs (76 atoms, 60 k-points): from 30 s (1 step) to 2.4 min (10 steps) on 16 vCPUs, summing to 16 min.", "r²SCAN+rVV10 single point with band energies, 3 runs (76 atoms, 18 k-points, bands at 65 k-points): 31 to 46 s each on 16 vCPUs, summing to 1.9 min.", "Together these used 4.8 vCPU-hours."]}}